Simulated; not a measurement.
{"formula": "GeSe", "space_group": "R-3m", "property": "band gap under pressure", "method": {"name": "r²SCAN+rVV10, from cells of slightly less and more volume with the shape and atoms relaxed, at 0 K", "program": "dft", "known_error": "In our tests of r²SCAN on nine mostly stiff crystals without moments, the gap's dE/d ln V was on average 1.0 eV from the measured one and its dE/dP 7 meV per GPa, though a soft crystal's error per GPa can be many times that."}, "notes": ["Its molecules, chains or layers are only weakly bound to one another, so the modulus, and any slope per GPa, is rough."], "caution": "The crystal's structure or ground state is in some doubt; see the notes after the results.", "structure": {"cell": {"a": 3.757, "c": 23.292}, "sites": [["Ge", "6c", 0, 0, 0.1252], ["Se", "6c", 0, 0, 0.4012]], "relaxed_in": "r²SCAN+rVV10", "starting_structure": "a calculated one from the Alexandria database"}, "values": {"gap_slope_with_pressure_meV_per_GPa": -223, "gap_slope_with_log_volume_eV": 5.08, "least_direct_gap_slope_with_log_volume_eV": 3.75, "hydrostatic_bulk_modulus_GPa": 22.8}, "measured": ["Measured on GeSe (Pnma): bulk modulus 37.9 GPa."], "ground_state": {"method": "r²SCAN+rVV10", "program": "dft", "energy_above_hull_meV_per_atom": 0, "band_gap_eV": 0.1, "magnetic_order": "none"}, "notes_on_the_results": {"notes": ["With 1% less and more volume (steps of 0.01 in ln V), and the shape and atoms relaxed, the pressure changes by +0.24 and −0.22 GPa, which is a bulk modulus of 22.8 GPa. Each 1% of volume changes a by 0.09% and c by 0.81%.", "The r²SCAN+rVV10 gap changes by −53 meV when squeezed and by +49 meV when stretched, so dE/d ln V is 5.08 eV and dE/dP is −222.7 meV per GPa.", "The least direct gap changes by −39 meV when squeezed and by +37 meV when stretched, so its dE/d ln V is 3.75 eV and its dE/dP is −164.5 meV per GPa.", "The remaining notes are on the crystal's structure and ground state.", "In r²SCAN+rVV10, a gap as narrow as this crystal's is often half the real one, or less."]}, "run_times": {"this_property": ["r²SCAN+rVV10 relaxation in a fixed cell, 5 runs (4 atoms, 400 k-points): from 8 s (1 step) to 15 s (4 steps) on 4 vCPUs (AMD EPYC), summing to 50 s.", "r²SCAN+rVV10 single point with band energies, 3 runs (4 atoms): from 11 s (256 k-points, bands at 155 k-points) to 15 s (400 k-points, bands at 268 k-points) on 4 vCPUs (AMD EPYC), summing to 37 s.", "Together these used 5.8 vCPU-minutes."]}}